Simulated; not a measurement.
{"formula": "MnPuI6", "space_group": "P-31m", "property": "band gap", "method": {"name": "HSE06, without phonons or spin–orbit coupling", "program": "dft", "known_error": "We have no test on such magnets, and in our tests on four magnetic dioxides of actinides HSE06 missed the measured gap by 0.3 eV on average."}, "notes": ["Whether the gap is direct is judged in the zone of the magnetic cell, which is twice as large as the crystal's primitive cell and folds its bands.", "HSE06 can hold up moments and open a false gap in a compound that is really a metal, as many with one d electron or a mixed valence are.", "Spin–orbit coupling, which is left out, splits a partly filled f shell, and may change this gap markedly.", "The remaining notes are on the crystal's structure and ground state.", "A partly filled 5f shell has several states in r²SCAN, and a calculation can end in one that is up to 0.1 eV per atom above the lowest, with another gap and another ranking of the magnetic orders.", "r²SCAN puts the filled 5f levels of plutonium too high and the empty ones too low, so the real gap may be much wider than r²SCAN's, as it was by 1.5 to 2 eV in our tests of three dioxides.", "r²SCAN+U+rVV10 can choose the wrong magnetic order, or give one to a crystal that really has none."], "caution": "The crystal's structure or ground state is in some doubt; see the notes after the results.", "structure": {"cell": {"a": 7.2, "c": 7.199}, "sites": [["Mn", "1a", 0, 0, 0], ["Pu", "1b", 0, 0, 0.5], ["I", "6k", 0.325, 0, 0.2398]], "relaxed_in": "r²SCAN+U+rVV10 (U = 1.7 eV on Mn)", "starting_structure": "a calculated one from the Alexandria database"}, "values": {"band_gap_eV": 1.1, "gap_type": "indirect, but nearly direct", "least_direct_gap_eV": 1.12, "band_gap_with_spin_orbit_eV": null, "sizes_of_the_largest_moments_within_atomic_spheres_μB": {"Mn": 4.58, "Pu": 4.41}}, "ground_state": {"method": "r²SCAN+U+rVV10", "program": "dft", "energy_above_hull_meV_per_atom": 40, "band_gap_eV": 0.41, "band_gap_with_spin_orbit_eV": 0.53, "magnetic_order": "antiferromagnetic", "kind_of_order_is_decided_in_this_method": false}, "notes_on_the_results": {"notes": ["HSE06 with spin–orbit coupling isn't set up here for magnets. The change that the coupling makes in r²SCAN+U+rVV10 would leave a gap of 1.22 eV, but what it does to this partly filled shell there needn't hold in HSE06.", "The remaining notes are on the crystal's structure and ground state.", "The crystal's relaxation moved far from the starting structure.", "The crystal's relaxation began in space group C2/m with 8 atoms in the primitive cell, and ended within 0.03 Å of the higher symmetry of space group P-31m.", "The ground state's moments on plutonium are the spins alone, without the orbital moments that spin–orbit coupling brings. The real moments on plutonium, and their order, may be quite different, or they may vanish.", "The magnetic order is undecided, since the lowest states are too close to rank with confidence.", "The ground state's band edges weren't searched for again with spin–orbit coupling, so its gap with that may be too wide."]}, "run_times": {"this_property": ["HSE06 single point with band energies, 2 runs (16 atoms, 12 k-points, bands at 11 k-points, spin-polarised): 32 to 40 min each on 32 vCPUs (Intel Xeon).", "PBEsol+U single point, 2 runs (16 atoms, 4 k-points, spin-polarised): 29 s to 2.8 min each on 4 vCPUs (Intel Xeon).", "PBEsol+U single point (16 atoms, 4 k-points, spin-polarised): 2.2 min on 16 vCPUs (Intel Xeon).", "PBEsol+U search for the lowest filling of the orbitals (16 atoms, 4 k-points, spin-polarised, light settings): 8.1 min on 4 vCPUs (Intel Xeon).", "Together these used 40 vCPU-hours."]}}